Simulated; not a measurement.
{"material": "amorphous Si₇₇La₂₃ oxide", "nominal_atomic_percent": {"La": 7.97, "O": 65.34, "Si": 26.69}, "how_its_cells_were_made": "The learned potential PET-MAD-S 1.6 cooled 6 melts of about 100 atoms (starting temperature 3900 to 4200 K) at 86 to 92 K/ps, with its pressure corrected to DFT's, to 45% of their starting temperature, and then to 300 K in a few ps. VASP, in r²SCAN+rVV10 without spin, then relaxed each glass's atoms and volume at 0 K. Springs kept the hot anions from pairing. So fast a quench leaves more disorder than a real glass has, and the composition may really crystallise or unmix.", "cell": "Number 3 of 6. One cell's values scatter about the glass's.", "atoms_in_the_cell": {"La": 8, "O": 66, "Si": 27}, "structure": {"method": "A learned potential's quench, last relaxed in r²SCAN+rVV10 by our DFT code.", "cubic_cell_side_angstrom": 11.172, "positions_angstrom": {"La": [[8.61, 5.73, 5.8], [4.71, 3.76, 6.31], [9.75, 5.03, 1.57], [1.05, 4.46, 8.39], [5.6, 0.56, 10.78], [2.35, 1.46, 4.01], [7.59, 9.83, 7.76], [9.84, 10.9, 4.58]], "O": [[4.32, 1.86, 8.67], [10.3, 3.01, 2.0], [1.4, 1.76, 1.42], [0.89, 6.8, 8.8], [9.59, 7.86, 6.23], [6.83, 3.7, 5.14], [8.25, 1.86, 6.37], [1.79, 2.25, 8.04], [10.33, 1.41, 11.15], [3.15, 10.63, 3.48], [2.39, 8.92, 9.73], [9.36, 3.5, 4.58], [3.42, 3.58, 3.96], [0.6, 7.12, 2.1], [4.02, 1.27, 1.23], [7.19, 7.4, 4.31], [9.69, 9.11, 8.94], [7.95, 10.39, 2.64], [2.53, 0.25, 10.62], [4.65, 7.42, 8.54], [6.0, 8.37, 6.5], [3.53, 1.54, 6.14], [7.71, 5.38, 2.59], [2.9, 10.93, 8.07], [7.31, 0.76, 8.66], [0.19, 8.4, 10.86], [2.17, 5.04, 2.0], [0.54, 9.24, 7.05], [2.9, 2.9, 10.68], [5.05, 7.64, 11.1], [2.0, 6.54, 11.08], [5.66, 9.75, 9.52], [0.11, 1.69, 5.11], [10.83, 4.15, 6.47], [10.02, 6.37, 3.76], [4.95, 9.55, 1.68], [5.72, 5.83, 6.59], [3.83, 4.45, 8.68], [0.89, 6.73, 6.2], [5.23, 9.14, 4.18], [7.11, 7.76, 9.27], [3.52, 7.39, 6.22], [7.19, 3.34, 8.34], [9.69, 10.87, 7.12], [0.31, 8.58, 4.54], [10.67, 0.43, 2.57], [9.56, 2.21, 8.71], [3.14, 7.69, 1.87], [0.5, 10.76, 9.13], [9.2, 6.97, 10.51], [10.66, 4.0, 10.39], [7.62, 9.9, 5.34], [9.01, 9.49, 0.25], [0.85, 3.92, 4.04], [2.44, 6.13, 4.2], [5.65, 0.37, 3.33], [8.67, 5.91, 8.07], [5.46, 6.89, 2.39], [2.64, 4.87, 6.44], [7.06, 1.14, 1.19], [5.56, 3.2, 10.42], [8.23, 3.08, 10.77], [7.13, 5.35, 10.19], [7.95, 1.46, 3.83], [9.92, 8.86, 2.69], [7.69, 7.89, 1.75]], "Si": [[9.84, 8.48, 10.45], [8.63, 9.19, 1.79], [3.03, 1.34, 7.67], [8.12, 1.99, 8.0], [6.54, 8.76, 4.99], [4.09, 3.22, 9.61], [7.11, 0.64, 2.68], [10.73, 10.08, 8.03], [2.39, 6.31, 5.82], [8.07, 6.43, 9.42], [4.94, 7.16, 6.97], [7.02, 6.78, 2.76], [2.08, 10.48, 9.39], [10.94, 3.28, 5.14], [2.68, 1.56, 0.43], [9.78, 2.67, 10.27], [2.03, 6.59, 1.51], [10.9, 1.61, 1.51], [2.27, 4.63, 3.59], [11.16, 8.04, 6.09], [4.67, 7.94, 1.46], [4.65, 10.27, 3.16], [10.84, 7.67, 3.32], [7.02, 3.76, 9.92], [8.0, 2.66, 4.95], [1.4, 7.63, 10.02], [5.53, 8.16, 9.66]]}}, "density": {"method": "The volume that VASP's r²SCAN+rVV10 gave after the learned potential's quench.", "known_error": "It was 4% from the measured density (root mean square) in 45 oxide glasses and dense films.", "g_per_cm3": 3.48}, "thermal_conductivity": {"method": "Calculated by the harmonic theory of Allen and Feldman, in r²SCAN+rVV10 without spin, by our plane-wave PAW DFT code. That relaxed the cell's atoms again at its volume, to 0.003 eV/Å, and found its force constants by perturbation theory, at 500 eV and Γ. They were interpolated to 4×4×4 wavevectors, with the long-ranged forces of the Born charges. A mode's diffusivity sums its couplings to the others by the heat flux, and we gave that sum's delta function a Gaussian's standard deviation of 1.4 meV, which is four spacings of the lower half of the modes. The modes have Bose–Einstein statistics, and the structure is frozen at every temperature. Anharmonicity, the long free paths of sound waves, any electrons' heat and a film's interfaces are left out.", "known_error": "It usually reads low, and it failed its check on films. For about 55 bulk oxide glasses at room temperature, it gave a median 0.8 of the measured value, and 0.65 to 1.1 for eight in ten. About a quarter of those were measured as diffusivities, which we multiplied by our own heat capacities. For 19 oxide and nitride films the median was 0.8 too, but that range was 0.5 to 1.6, and it predicted the changes between one laboratory's films no better than assuming none. In–Zn and In–Ga–Zn oxides read 0.45 to 0.75, and no oxide of Hf or Zr could be checked. Other temperatures are nearly unchecked, and the cold values can be much lower still, as Si₃N₄'s was at 100 K.", "at_300_k_w_per_m_k": 0.712, "along_x_y_and_z_at_300_k_w_per_m_k": [0.721, 0.61, 0.803], "by_temperature_w_per_m_k": {"100 K": 0.363, "150 K": 0.494, "200 K": 0.588, "250 K": 0.658, "300 K": 0.712, "400 K": 0.788, "500 K": 0.837, "600 K": 0.87}}, "dielectric_response": {"method": "Perturbation theory in r²SCAN+rVV10 by our DFT code, on a shifted 2×2×2 mesh, with the ions' part from the harmonic modes at Γ. One soft mode can dominate that part in a cell.", "known_error": "These weren't themselves checked against measurements. In 356 oxide cells both constants were a median 2% above those of a method in VASP, whose static constant erred by about 25% against measured oxides. That one was 1.6 to 1.8 times too high for five of nine films with much La or Zr, and only 0.4 to 0.6 of the four highest measured constants, those of Nb₂O₅, SrTa₂O₆, LaLuO₃ and a bismuth borate.", "electronic_dielectric_constant": 2.73, "static_dielectric_constant": 9.62, "mean_born_charges_e": {"La": 3.92, "O": -1.8, "Si": 3.23}}, "run_times": ["r²SCAN+rVV10 relaxation, perturbation theory with a field and Allen–Feldman sums in our DFT code (101 atoms): 456 s on 16 vCPUs (AMD EPYC)."]}